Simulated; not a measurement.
{"step": "SiH2I2* → SiH2I* + I*", "covered_by": "Si*, 14 in the cell, or 14.4 a nm²", "face": "CsCl-type RuSi(110)", "about": "Part of a network of reactions for the thermal atomic layer deposition of RuSi on itself. The slab was cut from the crystal at rev-vdW-DF2's lattice (a = 2.931 Å), and is 6.3 Å thick, with its lowest 50% of atoms held and Ru and Si outermost. In rev-vdW-DF2 it had the lowest surface energy of 8 endings of 5 low-index faces that aren't polar, each in its smallest cell, at chemical potentials midway between those of the film's equilibria with its two neighbouring solids. In rev-vdW-DF2's tests of this slab with Cl, CO and an adatom, a finer k-mesh than the energies' moved an energy of adsorption by up to 0.03 eV (1.5%), a wider cell (where the site was the same) by 0.02 eV (1.1%), and more held layers by 0.04 eV (2.2%), where the percentages are of those energies' mean size. The film is taken to be this form of the crystal, though it may grow in another, or be amorphous.", "method": "Plane-wave PAW DFT in our DFT code. rev-vdW-DF2 made the structures and vibrations, from starts that learned potentials proposed, and r²SCAN+rVV10, optB88-vdW and RPBE are single points on those structures. optB88-vdW is close kin to rev-vdW-DF2, so their agreement shows little. RPBE has no dispersion, so it binds large fragments too weakly, to the slab and to each other. A star marks what is adsorbed. Energies are electronic, with no zero-point energy unless they say so. PET-MAD ran with D3 dispersion. The slab is Ru32Si32, with its lowest 32 atoms held, in a cell of 0.97 nm² by 27.5 Å, with a dipole correction. Its k-mesh is 2×2 shifted for structures and 3×3 for energies, which are extrapolated from a Gaussian smearing of 0.2 eV. Each energy had a search for lower electronic states. rev-vdW-DF2's also tested for a magnet, and the other methods have spin only where it found one. In a bond or a structure the slab's atoms are marked (s) and the layer's (l), and z is from the slab's highest atom under the layer alone. Atoms count as bonded within 1.22 times the sum of their covalent radii plus 0.1 Å, and hollows of different stacking aren't told apart. Wavenumbers are with the slab held still, so by the reduced mass the stretch of a bond to one of its atoms is too low, by up to about half where that atom is much the lighter. The layer is held still too, so the stretch of a heavy atom's bond to one of its light atoms can be several times too low. The layer serves as the surface. Its atoms stay near their places in the lowest arrangement found in which all touch the slab, and none of the slab's moves by over about 1.8 Å. Each energy is taken against that layer alone. Whatever the equation names is added to the whole layer. Whether such a layer would form, or last at a process's temperature, isn't tested here. Each reactant and product is at its lowest found, in a cell of its own with the whole layer. But SiH2I2* was sought by landing the free molecule, so a lower form may lie behind a barrier. A path may pass through such a form, and the values still count from the given one.", "the_layer_alone_in_rev-vdW-DF2": {"copies_by_their_bonds": {"Si to 1 Ru and 1 Si": 10, "Si to 2 Ru and 1 Si": 4}, "contacts_of_bonding_length_between_copies": {"Si–Si": 22}}, "search": "The learned potential PET-MAD began 18 scans and 40 guesses with the bonds half made, and refined the lowest. DFT tried 2 of its lowest paths, and a lower one may exist. Moves between sites are taken to be faster than the step.", "known_errors": ["Against 15 barriers of small molecules on Ru, Rh, Ir and NiAl, derived from measurements (three are those of functionals that match molecular beams, one of them RPBE), the mean absolute error was 0.41 eV (46% of the mean size) in rev-vdW-DF2, 0.50 (55%) in r²SCAN+rVV10, 0.35 (39%) in optB88-vdW and 0.16 (18%) in RPBE. On average rev-vdW-DF2 put the 7 from the gas 0.56 eV (77%) too low, the 5 splittings on the surface 0.29 eV (31%) too low and the 3 recombinations 0.28 eV (22%) too high. In rev-vdW-DF2, 29 differences between them of over 0.2 eV (0.87 on average) were 58% off, and 86% had the right sign. So rev-vdW-DF2 missed our pass mark (0.2 eV and 25%, with differences under 50% off and 85% right in sign). RPBE met it. Trends between faces are barely tested. No measured case had a halogen, a precursor or a large ligand, or was on Mo or a silicide.", "That check is of clean faces. Among spectators only two values were checked, water's binding among O on Ru and CO's barrier to burning among O on Rh (with 0.44 of a layer, against the measured 0.5), and the mean absolute error was 0.18 eV (20% of the mean size) in rev-vdW-DF2, 0.33 (37%) in r²SCAN+rVV10, 0.18 (21%) in optB88-vdW and 0.27 (30%) in RPBE. These are too few for a pass.", "A lower arrangement may exist. A fragment that is no step's reactant has seldom had such a start.", "Of 161 random states and tops on covered faces, a search twice as long from another seed found one lower by over 0.1 eV for 29 (18%), by 1.12 eV at most, and only a higher one for 25. It found one for 1 of the 2 that had none.", "In 14 random cases with no spin in the narrower cells, VASP's r²SCAN+rVV10 gave the saddles' heights over their two ends within 0.008 eV of this program's on average (1.0% of their mean size), and 0.04 eV at worst."], "outcome": "The top is a saddle that was converged on DFT's forces, with a negative curvature along its mode. DFT relaxations from its two sides gave the structures before and after it. Those could stop at 0.05 eV/Å, so either may be a shelf and no true minimum.", "top_above_the_reactants_eV": {"covered": {"rev-vdW-DF2": 0.63, "r²SCAN+rVV10": 0.74, "optB88-vdW": 0.69, "RPBE": 0.88, "range": "0.25 eV, 34% of their mean size (0.11 eV without RPBE)"}}, "top_above_the_free_molecule_eV": {"covered": {"rev-vdW-DF2": 0.08, "r²SCAN+rVV10": 0.2, "optB88-vdW": 0.03, "RPBE": 1.1, "range": "1.07 eV, 304% of their mean size (0.17 eV without RPBE)", "signs": "too near zero to tell"}}, "top_above_the_products_eV": {"covered": {"rev-vdW-DF2": 1.31, "r²SCAN+rVV10": 1.34, "optB88-vdW": 1.51, "RPBE": 1.56, "range": "0.25 eV, 17% of their mean size (0.20 eV without RPBE)"}}, "reaction_energy_eV": {"covered": {"rev-vdW-DF2": -0.68, "r²SCAN+rVV10": -0.6, "optB88-vdW": -0.82, "RPBE": -0.68, "range": "0.22 eV, 32% of their mean size (0.22 eV without RPBE)", "signs": "agree"}, "clean": {"rev-vdW-DF2": -0.68, "r²SCAN+rVV10": -0.62, "optB88-vdW": -0.76, "RPBE": -0.48}}, "rates": {"about": "By transition-state theory, at kT/h over the highest in free energy of the top and the two sides, with no tunnelling, diffusion or count of equivalent paths. Where two fragments meet, a constant is per site, and is to be multiplied by both coverages. The adsorbate's atoms vibrate harmonically on a rigid slab, with imaginary modes and those under 50 cm⁻¹ raised to that, which understates the entropy of what is loosely bound. They leave out the layer's own vibrations and the entropy of its arrangements.", "°C": [200, 300, 400], "forward": {"rev-vdW-DF2_zero_point_change_to_the_top_eV": -0.03, "rev-vdW-DF2_prefactor_over_the_top_at_300_°C_per_s": "2.4e+12", "log10_rate_constant_per_s": {"rev-vdW-DF2": [5.9, 7.1, 7.9], "r²SCAN+rVV10": [4.8, 6.1, 7.1], "optB88-vdW": [5.3, 6.6, 7.5], "RPBE": [3.3, 4.9, 6.1], "range": [2.6, 2.2, 1.8], "range_without_RPBE": [1.1, 1.0, 0.8]}}, "backward": {"rev-vdW-DF2_zero_point_change_to_the_top_eV": -0.02, "rev-vdW-DF2_prefactor_over_the_top_at_300_°C_per_s": "2.9e+12", "log10_rate_constant_per_s": {"rev-vdW-DF2": [-1.3, 1.1, 2.8], "r²SCAN+rVV10": [-1.6, 0.8, 2.6], "optB88-vdW": [-3.4, -0.6, 1.3], "RPBE": [-4.0, -1.1, 0.9], "range": [2.7, 2.2, 1.9], "range_without_RPBE": [2.1, 1.7, 1.5]}}, "from_the_gas": {"about": "Of an ideal gas that is trapped at every collision, and then either leaves or takes this step, on 15 sites a nm².", "collisions_per_site_and_s_at_10_Pa": [4800.0, 4400.0, 4000.0], "log10_chance_per_collision": {"rev-vdW-DF2": [-5.6, -5.3, -5.0], "r²SCAN+rVV10": [-6.8, -6.3, -5.9], "optB88-vdW": [-5.1, -4.9, -4.7], "RPBE": [-16.5, -14.2, -12.7], "range": [11.4, 9.3, 8.0], "range_without_RPBE": [1.7, 1.4, 1.2]}}}, "in_rev-vdW-DF2": {"apart": {"SiH2I2*": "no bond to the slab", "I*": "I to 1 Si", "SiH2I*": "Si to 1 Si"}, "along_the_path": {"before": {"eV_against_the_top_on_the_structures_mesh": -0.63, "parting_Si2–I5_Å": 2.46, "bonded": "no bond to the slab"}, "top": {"eV_against_the_top_on_the_structures_mesh": 0.0, "parting_Si2–I5_Å": 2.65, "bonded": "Si to 1 Si; I to 1 Si"}, "after": {"eV_against_the_top_on_the_structures_mesh": -0.68, "parting_Si2–I5_Å": 3.79, "bonded": "Si to 1 Si; I to 1 Si"}}, "at_the_top": {"bonds_to_the_slab_Å": {"Si2–Si(l)": [2.92], "I5–Si(l)": [3.13]}, "own_bonds_Å": {"I1–Si2": 2.51, "Si2–H3": 1.51, "Si2–H4": 1.5, "Si2–I5": 2.65}, "bader_charge_e": -0.21, "bader_charges_e": {"I1": -0.47, "Si2": 1.9, "H3": -0.63, "H4": -0.63, "I5": -0.37}, "work_function_eV": {"the_layer_alone": 4.31, "with_it": 4.78}, "wavenumbers_cm-1": "124i 12 20 33 47 66 82 223 298 449 577 677 960 1965 2118", "structure_Å": "I1 0.00 0.00 5.65; Si2 -0.22 -2.36 4.83; H3 -1.45 -2.19 3.96; H4 -0.74 -3.17 5.97; I5 2.22 -3.27 5.31; Si(l) 0.71 -2.34 2.06; Si(l) 3.00 -3.16 2.28"}}, "notes": ["SiH2I2* is bound differently on the clean face (Si to 2 Ru; H to 1 Ru (×2)), so the two faces' values are of unlike states.", "SiH2I2* is taken as it lands from the gas, with no full bond from its Si to the slab. A form with one may be much lower, and may be the one in which it lands on another face.", "The clean face's top is no saddle.", "The two faces' tops are bound in unlike ways, so their difference includes a change of path.", "In RPBE the reactant lies above the free molecule at this structure, so barriers and rates from that state mean little there."], "doubts": ["Some of these results are doubtful; see the notes after them."], "notes_on_the_results": {"doubts": ["On PET-MAD 80 of 112 starts of SiH2I2* on the clean face broke up, so it may split as it lands. Its state is only the lowest that stayed whole.", "I* moves an atom of the slab or the layer by 0.8 Å, so it doesn't simply lie on the face as that was cut.", "SiH2I* moves an atom of the slab or the layer by 0.76 Å, so it doesn't simply lie on the face as that was cut."]}, "run_times": ["a search for a fragment's layers with the learned potential PET-MAD (84 atoms): 1,604 s on 16 vCPUs (AMD EPYC).", "anneals by molecular dynamics, and relaxations with a learned potential, and not DFT (78 atoms): 102 s on one shared H100.", "relaxations with a learned potential, and not DFT (78 atoms): 2 s on one shared H100.", "rev-vdW-DF2 relaxation of a slab in our DFT code, 4 runs (78 atoms): 53 to 91 s each on 16 vCPUs (AMD EPYC).", "rev-vdW-DF2 single point on a slab in our DFT code, with a search for lower electronic states, 4 runs (78 to 83 atoms): 35 to 543 s each on 16 vCPUs (AMD EPYC, Intel Xeon).", "a search for a fragment's poses with the learned potential PET-MAD (83 atoms): 723 s on 16 vCPUs (Intel Xeon).", "a search for a step's saddles with the learned potential PET-MAD (83 atoms): 1,487 s on 16 vCPUs (Intel Xeon).", "rev-vdW-DF2 search for a saddle and its ends in our DFT code, with the learned potential PET-MAD choosing the steps (83 atoms): 2,437 s on 16 vCPUs (Intel Xeon).", "r²SCAN+rVV10 single point on a slab in our DFT code, with a search for lower electronic states, 2 runs (78 to 83 atoms): 134 to 346 s each on 16 vCPUs (Intel Xeon).", "optB88-vdW single point on a slab in our DFT code, with a search for lower electronic states, 2 runs (78 to 83 atoms): 30 to 41 s each on 16 vCPUs (AMD EPYC).", "RPBE single point on a slab in our DFT code, with a search for lower electronic states, 2 runs (78 to 83 atoms): 29 to 83 s each on 16 vCPUs (AMD EPYC, Intel Xeon).", "rev-vdW-DF2 force constants of an adsorbate by finite differences in our DFT code (83 atoms): 262 s on 16 vCPUs (AMD EPYC)."]}